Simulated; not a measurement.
{"formula": "ZrMn3P2", "space_group": "C2/m", "property": "orbital make-up of the electronic states", "method": {"name": "r²SCAN, with Löwdin's projections of the states", "program": "our DFT code", "known_error": "In our tests on 61 crystals, our DFT code and VASP agreed within 0.05 eV on a centre and 1 point on a share nine times in ten, but another choice of orbitals often changes a share by 10 to 60% of itself, and typically moves a centre by 0.1 eV, or by 0.3 for an early metal's d and 0.7 for a metal's p."}, "notes": ["Our DFT code projects the states on free atoms' orbitals, made orthogonal by Löwdin's method, and our own script averages over energy, so counts and shares are approximate.", "A shell's centre is the mean energy of the middle 80% of its filled states, over all its element's atoms, and its marks are the means around their 10% and 90% points. Its count includes its share of the bonds, so a formally empty shell has one too.", "Energies are from the Fermi level, and states are counted down to −12 eV, or −17 for Zr 4d and P 3p. A shell may have gaps between its marks, so its centre is a mean and needn't be a level. Weight in a distant band can pull a mark far out, and the centre too.", "Densities of states are of both spins, and are converged to about 5%, except beside narrow peaks and in dips. Those at the Fermi level are averaged over about 0.1 eV, so beside a steep edge they take in its tail.", "The rest of the states lies in shells that aren't named, such as most elements' outer s, or in no orbital, as between the atoms. Most metals' empty p shells aren't projected on, so their neighbours' counts and shares take in part of that weight.", "The remaining notes are on the crystal's structure and ground state.", "r²SCAN can give a metal moments that are too large, or that the real one lacks, and can choose the wrong order."], "values": {"filled_shells": {"Zr 4d": {"electrons_per_atom": 3.2, "centre_eV": -2.84, "lower_mark_eV": -7.6, "upper_mark_eV": -0.6}, "Mn 3d": {"electrons_per_atom": 5.9, "centre_eV": -2.45, "lower_mark_eV": -5.1, "upper_mark_eV": -0.8}, "P 3p": {"electrons_per_atom": 3.8, "centre_eV": -5.09, "lower_mark_eV": -7.0, "upper_mark_eV": -2.4}}, "states_at_the_fermi_level_per_eV_per_atom": 0.42, "mean_states_per_eV_per_atom_in_ranges_from_the_fermi_level": {"−1.5 to 0 eV": 0.75, "−0.3 to 0 eV": 0.43, "0 to 0.3 eV": 0.44, "0 to 1.5 eV": 0.63}, "shares_at_the_fermi_level_percent": {"Mn 3d": 65, "Zr 4d": 19, "P 3p": 8, "the rest": 7}, "states_at_the_fermi_level_per_eV_per_atom_of_its_element": {"Zr 4d": 0.49, "Mn 3d": 0.55, "P 3p": 0.1}}, "structure": {"cell": {"a": 15.359, "b": 3.556, "c": 9.332, "beta": 106.53}, "sites": [["Zr", "2a", 0, 0, 0], ["Zr", "4i", 0.1511, 0, 0.6991], ["Mn", "2d", 0, 0.5, 0.5], ["Mn", "4i", 0.0449, 0, 0.3477], ["Mn", "4i", 0.2139, 0, 0.4006], ["Mn", "4i", 0.3211, 0, 0.0296], ["Mn", "4i", 0.38, 0, 0.7874], ["P", "4i", 0.2028, 0, 0.1482], ["P", "4i", 0.3596, 0, 0.5278], ["P", "4i", 0.4595, 0, 0.2086]], "relaxed_in": "r²SCAN", "starting_structure": "a calculated one from the Alexandria database"}, "ground_state": {"method": "r²SCAN", "program": "our DFT code", "energy_above_hull_meV_per_atom": 68, "magnetic_order": "ferrimagnetic"}, "notes_on_the_results": {"notes": ["Within 1.5 eV of the Fermi level the density of states, per eV and atom and averaged over about 0.1 eV, is highest (1.21) at −1.40 eV. Within 1.5 eV of the Fermi level it is lowest (0.41) at −0.15 eV."]}, "run_times": {"this_property": ["Our DFT code, r²SCAN single point with density of states (18 atoms, 400 k-points, 2,888-point k-mesh for the density of states, spin-polarised): 4.1 min on 16 vCPUs (AMD EPYC)."]}}